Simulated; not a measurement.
{"property": "binding energies and charge levels of a defect pair", "host": "wurtzite GaN", "formula": "GaN", "space_group": "P6_3mc", "defect": "As on a site of N next to Ge on a site of Ga", "symbol": "As_N–Ge_Ga", "method": "The defects' values and the gaps are calculated by DFT, and not measured. The main ones are the hybrid HSE06's, with r²SCAN's beside them where those were obtained. The program is the DFT code, a plane-wave PAW code, at 420 eV, with one mean-value k-point in each supercell. In every functional the cell is held at r²SCAN's lattice, and the host's sites and the distances between them are r²SCAN's. At each charge r²SCAN relaxed many starts in the small cell (sites, bonds made or broken, spins and random moves), and the best of those in the main cell. HSE06 then relaxed the best few at the charges that might be stable, with further starts where a carrier might settle on one atom. Charged cells have Kumagai and Oba's correction (Phys. Rev. B 89, 195205), by our own code, with the static permittivity. Band edges are the perfect crystal's in the same functional, a hybrid's from a coarse mesh plus r²SCAN's change to a fine one, and they aren't shifted to the measured gap. As a check of the size, r²SCAN's lowest structures were relaxed again in the large cell. There is no spin–orbit coupling, dispersion term or vibrational energy. Each run's spin is collinear and fixed. Open shells with no net spin were tried only on dangling bonds in a covalent crystal, or where some moments had turned over by themselves. Holes on separate anions were mostly tried only with parallel spins, so their net spin is undecided.", "known_error": "Against 60 measured levels of pairs, most of them in Si and none a deep one in an oxide, this method's HSE06 missed by 0.09 eV on average and by at most 0.42, so close levels or spins may be in the wrong order, and 14 of the 60 came out metastable or at or beyond a band's edge. Against 18 measured binding energies HSE06 missed by 0.21 eV on average and by at most 0.74, nearly always binding too strongly. Other functionals' values weren't checked against measurements. Levels in wide-gap oxides and nitrides are probably less sure, since they move with the share of exact exchange. The large cell moved about 95% of r²SCAN's levels and bindings by 0.09 eV or less, though it tends to move a layered host's further. Searching 61 defects again, with three times the random moves, found a lower state in HSE06 for 5 of them, by 0.2 to 0.5 eV, and at 7 of 183 stable charges.", "definitions": "The two parts are nearest neighbours of their kinds of site, and an interstitial lies beside its partner or on an atom beside it. A binding energy is the separate parts' energy less the pair's, so it's positive where they attract. At a fixed charge the parts share it in the cheapest way that their counted states allow, which may leave a hole (h⁺) or an electron (e⁻) to the crystal. At a given Fermi level each has its own stable charge, and electrons come and go at that level. A neutral defect is the lowest of its neutral state and its charged ones with their carriers given to the crystal, at the band's edge or self-trapped. Each charge has the lowest sites, shape and spin that were found for it, so a level may join states on unlike sites. Levels are thermodynamic. Stable charges, structures and unlabelled values are HSE06's. A level at or just beyond an edge is of a localised state, and may lie inside the real gap, above all where HSE06's is too narrow. Another functional's values are for the same charges, from its own valence band, and may lie outside its own gap. They're left out where no such state was obtained in it, or its lowest isn't counted. A state isn't counted if a carrier has over 30% of its weight spread on the far half of the atoms, so shallow, hydrogen-like levels are missing, and such a donor or acceptor shows as charged across the gap. Nor is one in which the host breaks down at an extreme charge, by joining its anions with more holes than the parts bring or by further atoms leaving their sites, though most that have a milder charge's shape do count, as do most pairs with v_O at +2. Such states weren't searched in full. A state's energy is its cell's less the perfect cell's, with its electrons exchanged at the valence band's top and no reservoir for its atoms. Its nearest atoms are in Å from its middle. An atom's moment is the spin in its share of the cell, which can be a neighbour's dangling bond's. A small v is a vacancy.", "notes_with_values_in_HSE06_unless_they_name_another_method": [], "band_gap_eV": {"HSE06": 3.2, "r2SCAN": 2.35}, "binding_energies": {"at_fixed_charge": [{"reaction": "As_N(0) + Ge_Ga(+1) → As_N–Ge_Ga(+1)", "binding_eV": {"HSE06": 0.15, "r2SCAN": 0.15, "r2SCAN_in_the_large_cell": 0.15}}], "by_fermi_level_in_HSE06": [{"fermi_level": "the valence band's top", "reaction": "As_N(+1) + Ge_Ga(+1) + e⁻ → As_N–Ge_Ga(+1)", "binding_eV": {"HSE06": -0.26}}, {"fermi_level": "mid-gap", "reaction": "As_N(0) + Ge_Ga(+1) → As_N–Ge_Ga(+1)", "binding_eV": {"HSE06": 0.15}}, {"fermi_level": "the conduction band's bottom", "reaction": "As_N(0) + Ge_Ga(+1) → As_N–Ge_Ga(+1)", "binding_eV": {"HSE06": 0.15}}], "between_neutral_defects_in_HSE06": {"binding_eV": {"HSE06": 0.15}, "with_their_carriers_in_the_crystal": ["As_N–Ge_Ga(+1)", "Ge_Ga(+1)"]}, "further_apart_in_r2SCAN": {"charge": 1, "about": "Some pairings beyond nearest neighbours, on the nearest pair's kinds of site, each relaxed once at its spin, with no search. A negative energy means that it's bound more strongly.", "pairings": [{"sites_apart_Å": 3.23, "energy_above_the_nearest_pair_eV": {"r2SCAN": 0.31}}, {"sites_apart_Å": 3.73, "energy_above_the_nearest_pair_eV": {"r2SCAN": 0.2}}, {"sites_apart_Å": 3.74, "energy_above_the_nearest_pair_eV": {"r2SCAN": 0.17}}, {"sites_apart_Å": 3.74, "energy_above_the_nearest_pair_eV": {"r2SCAN": 0.18}}, {"sites_apart_Å": 4.54, "energy_above_the_nearest_pair_eV": {"r2SCAN": 0.13}}, {"sites_apart_Å": 4.54, "energy_above_the_nearest_pair_eV": {"r2SCAN": 0.14}}]}}, "stable_charges_in_HSE06": [1], "charge_transition_levels": [], "parts_alone": {"As_N": {"stable_charges_in_HSE06": [1, 0], "charge_transition_levels": [{"transition": "(+1/0)", "above_valence_band_eV": {"HSE06": 0.4, "r2SCAN": 0.06, "r2SCAN_in_the_large_cell": 0.05}, "below_conduction_band_in_HSE06_eV": 2.79}]}, "Ge_Ga": {"stable_charges_in_HSE06": [1], "charge_transition_levels": []}}, "states": [{"method": "HSE06", "charge": 4, "stable_for_fermi_levels_eV": null, "net_spin_μB": 1, "structure": "One As lies 0.54 Å from a 4-fold site of N, with 1 N at 1.95 Å, 1 Ge at 2.28 Å and 3 Ga at 2.54 to 2.60 Å. One Ge lies 0.41 Å from a 4-fold site of Ga, with 3 N at 1.83 to 1.87 Å and 1 As at 2.28 Å. Those two atoms are 2.28 Å apart. Of the host's other atoms, these have drawn together: Ga–Ga from 3.18 to 2.63 Å, Ga–Ga from 3.18 to 2.62 Å and Ga–N from 3.23 to 2.10 Å. Of the host's other atoms, these have drawn apart: Ga–N from 1.95 to 3.09 Å. Its largest moments, in μB, are 0.47 on As.", "energy_eV": {"HSE06": -4982.786}, "of_which_Kumagai_Oba_correction_eV": 2.906}, {"method": "HSE06", "charge": 3, "stable_for_fermi_levels_eV": null, "net_spin_μB": 2, "structure": "One As lies on a 4-fold site of N, with 1 Ge at 2.29 Å and 3 Ga at 2.39 to 2.43 Å. One Ge lies on a 4-fold site of Ga, with 3 N at 1.86 Å and 1 As at 2.29 Å. Those two atoms are 2.29 Å apart. Its largest moments, in μB, are 0.77 on As.", "energy_eV": {"HSE06": -4983.334}, "of_which_Kumagai_Oba_correction_eV": 1.776}, {"method": "HSE06", "charge": 2, "stable_for_fermi_levels_eV": null, "net_spin_μB": 1, "structure": "One As lies on a 4-fold site of N, with 1 Ge at 2.27 Å and 3 Ga at 2.31 to 2.36 Å. One Ge lies on a 4-fold site of Ga, with 3 N at 1.86 to 1.87 Å and 1 As at 2.27 Å. Those two atoms are 2.26 Å apart. Its largest moments, in μB, are 0.38 on As.", "energy_eV": {"HSE06": -4983.844}, "of_which_Kumagai_Oba_correction_eV": 0.891}, {"method": "HSE06", "charge": 1, "stable_for_fermi_levels_eV": [0.0, 3.2], "net_spin_μB": 0, "structure": "One As lies on a 4-fold site of N, with 1 Ge at 2.24 Å and 3 Ga at 2.27 to 2.29 Å. One Ge lies on a 4-fold site of Ga, with 3 N at 1.87 to 1.88 Å and 1 As at 2.24 Å. Those two atoms are 2.24 Å apart.", "energy_eV": {"HSE06": -4983.932}, "of_which_Kumagai_Oba_correction_eV": 0.293, "nearest_atoms": ["As -0.91 -0.52 -0.38", "Ge 0.91 0.52 0.38", "N 0.78 2.26 -0.31", "N 2.35 -0.45 -0.31", "N 0.77 0.44 2.26", "Ga -0.88 -2.65 0.42", "Ga -2.74 0.57 0.42", "Ga -0.88 -0.50 -2.67"], "next_state_found": {"method": "HSE06", "higher_by_eV": {"HSE06": 0.02}, "net_spin_μB": 0, "structure": "One As lies on a 4-fold site of N, with 1 Ge at 2.25 Å and 3 Ga at 2.27 Å. One Ge lies on a 4-fold site of Ga, with 3 N at 1.87 Å and 1 As at 2.25 Å. Those two atoms are 2.25 Å apart."}}, {"method": "HSE06", "charge": 0, "stable_for_fermi_levels_eV": null, "net_spin_μB": 1, "structure": "One As lies on a 4-fold site of N, with 3 Ga at 2.28 to 2.29 Å and 1 Ge at 2.31 Å. One Ge lies 0.52 Å from a 4-fold site of Ga, with 3 N at 1.96 to 1.97 Å and 1 As at 2.31 Å. Those two atoms are 2.31 Å apart. Its largest moments, in μB, are 0.30 on Ge, 0.13 on N, 0.13 on N and 0.12 on N.", "energy_eV": {"HSE06": -4980.182}, "of_which_Kumagai_Oba_correction_eV": 0}, {"method": "HSE06", "charge": -1, "stable_for_fermi_levels_eV": null, "net_spin_μB": 0, "structure": "One As lies 0.30 Å from a 4-fold site of N, with 3 Ga at 2.29 to 2.30 Å and 1 Ge at 2.36 Å. One Ge lies 0.72 Å from a 4-fold site of Ga, with 3 N at 2.09 to 2.10 Å, 1 As at 2.36 Å and 2 Ga at 2.64 Å. Those two atoms are 2.36 Å apart.", "energy_eV": {"HSE06": -4976.595}, "of_which_Kumagai_Oba_correction_eV": 0.025}], "search": {"charges_tried": [-1, 0, 1, 2, 3, 4, 5], "r2SCAN_relaxations_in_the_small_cell": 329, "r2SCAN_relaxations_in_the_main_cell": 35, "HSE06_relaxations": 12}, "host_crystal": {"lattice": "relaxed in r²SCAN", "primitive_cell_Å": ["3.1830 0.0000 0.0000", "-1.5915 2.7566 0.0000", "0.0000 0.0000 5.1833"], "atoms_Å": ["Ga 0.0000 1.8377 0.0001", "Ga 1.5915 0.9189 2.5917", "N 0.0000 1.8377 1.9530", "N 1.5915 0.9189 4.5447"], "static_permittivity_in_r2SCAN_xx_yy_zz": [9.6, 9.6, 10.6], "supercells": {"small": {"atoms": 72, "nearest_image_Å": 9.9}, "main": {"atoms": 156, "nearest_image_Å": 12.6, "matrix": [[3, -1, 1], [-2, -3, 2], [1, -2, -2]], "k_point": [0.23, 0.27, 0.25]}, "large": {"atoms": 312, "nearest_image_Å": 16.4}}}, "run_times": ["search of many r²SCAN relaxations, four at a time, in the small cell, 10 runs (72 atoms): 611 to 1,446 s each on 16 vCPUs (AMD EPYC).", "r²SCAN relaxation, in the main cell, 42 runs: 49 to 275 s each on 8 vCPUs (AMD EPYC, Intel Xeon).", "HSE06 band edges, in the primitive cell (4 atoms): 11 s on 32 vCPUs (AMD EPYC).", "r²SCAN band edges, in the primitive cell, 2 runs (4 atoms): 6 to 9 s each on 32 vCPUs (AMD EPYC).", "HSE06 relaxation, in the main cell, 13 runs: 6 to 20 s each on one H100.", "r²SCAN relaxation, in the large cell: 58 s on 32 vCPUs (AMD EPYC).", "r²SCAN relaxation, in the large cell, 2 runs: 6 to 10 s each on one H100."]}